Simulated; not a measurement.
{"formula": "Ra2ZnPuO6", "space_group": "Immm", "property": "magnetic ordering temperature, exchange couplings and magnons", "method": {"name": "r²SCAN+U (U = 1 eV on Pu) fit to collinear orders' energies, with a classical Monte Carlo", "program": "The DFT code and UppASD 6.0.2", "known_error": "Our tests had too few crystals with such spins to give its error."}, "notes": ["The couplings are from the energies of collinear orders, with the relaxed crystal held. 16 runs were made, in cells of up to 40 atoms. The k-meshes have 16 to 36 points.", "The Curie–Weiss temperature is much rougher than an ordering temperature, and can have the wrong sign where couplings compete.", "With the same couplings, quantum spins S would have mean-field and Curie–Weiss temperatures (S + 1)/S times as large as these classical ones.", "With a U the couplings and magnons may still be too strong. Classical spins order too low, which can hide that in the temperature.", "The remaining notes are on the crystal's structure and ground state.", "Nearly all the compounds of Ra from which the hull is built are copies of like elements' compounds, so a missing competing phase is likelier than usual.", "An order of f orbitals can distort a crystal far more here than it really does.", "With spin–orbit coupling a gap in r²SCAN+U is usually too narrow, so it needn't be nearer the real one than the gap without.", "r²SCAN+U can choose the wrong magnetic order, or give one to a crystal that really has none."], "caution": "The crystal's structure or ground state is in some doubt; see the notes after the results.", "structure": {"cell": {"a": 6.044, "b": 6.085, "c": 8.319}, "sites": [["Ra", "4i", 0, 0, 0.2491], ["Zn", "2b", 0, 0.5, 0.5], ["Pu", "2d", 0.5, 0, 0.5], ["O", "4j", 0.5, 0, 0.2386], ["O", "8n", 0.2357, 0.2627, 0]], "relaxed_in": "r²SCAN+U (U = 1 eV on Pu)", "starting_structure": "a guess, made by putting other elements into another crystal's structure, with its cell estimated from like compounds, by learned potentials and a fit to DFT's volumes"}, "values": {"neel_temperature_K": null}, "ground_state": {"method": "r²SCAN+U", "program": "dft", "energy_above_hull_meV_per_atom": 0, "magnetic_order": "antiferromagnetic"}, "notes_on_the_results": {"notes": ["Because of the f moments of Pu, none of the figures below is given as a value.", "They are fitted to E = −Σ J e·e over pairs of unit vectors, so a positive J favours parallel spins. There are 5 couplings, out to 8.6 Å, which take in those of longer bonds. Of the couplings, 1 is too small to tell from none, and taken as none. The fit misses the energies by 0.03 meV per spin, where those energies span 3.9 meV per spin. The spins are Pu 2.0 μB, by the orders' net moments. Spin–orbit coupling is left out, and the functional describes the f moments of Pu badly, so what follows may be far from the truth.", "The chief couplings in meV, each with the first atom's number of such neighbours and how their spins lie: Pu–Pu −0.49 (8 at 5.97 Å, opposed), +0.17 (2 at 6.04 Å, parallel), +0.20 (2 at 6.09 Å, parallel), −0.15 (4 at 8.58 Å, parallel).", "All of one atom's couplings add up to: Pu +4.05 meV. In such a sum each counts as positive where it favours this order. In the model, parallel spins lie 3.9 meV per spin above this order, with the structure held.", "In the model this order is stable against every small turn, so no spiral, canting or other order lies lower.", "In a classical Monte Carlo (UppASD) it orders at 12 K, against 16 K in mean field. The Curie–Weiss temperature is −14 K for these classical spins.", "Magnons, by UppASD's linear spin-wave theory without anisotropy: their band is 5.4 meV wide, and long waves travel at 2.5 km/s in the fastest direction and 1.5 in the slowest.", "The remaining notes are on the crystal's structure and ground state.", "The crystal's structure is within 0.1 Å of space group I4/mmm.", "The crystal's relaxation began in space group Fm-3m with 10 atoms in the primitive cell, and didn't keep that symmetry.", "The ground state's moments on plutonium are the spins alone, without the orbital moments that spin–orbit coupling brings. The real moments on plutonium, and their order, may be quite different, or they may vanish."]}, "run_times": {"this_property": ["r²SCAN+U single point, 2 runs (20 atoms, 36 k-points, spin-polarised): 49 to 74 s each on 4 vCPUs (Intel Xeon).", "r²SCAN+U single point, 14 runs (40 atoms, spin-polarised): from 42 s (18 k-points) to 1.7 min (16 k-points) on 16 vCPUs (Intel Xeon), summing to 16 min.", "UppASD, classical Heisenberg Monte Carlo temperature scan with the model's ground state and spin waves (2 spins and 16 couplings per cell, supercells of some thousands of spins): 26 s on 16 vCPUs (AMD EPYC).", "Together these used 4.4 vCPU-hours."]}}